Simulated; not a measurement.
{"formula": "Cr2Co21B6", "space_group": "Fm-3m", "property": "magnetic moments under pressure", "method": {"name": "r²SCAN, from cells of slightly less and more volume with the shape and atoms relaxed, at 0 K", "program": "dft", "known_error": "In our tests of r²SCAN on three strongly magnetic metals, the net moment's fall with pressure was within 12% of the measured one in two of them, but three times too small in YFe₂, and in 29 crystals whose d ln m/d ln V was 1 or more, another meta-GGA found no magnetic order in half, and typically differed by a factor of two in the rest."}, "notes": ["The remaining notes are on the crystal's structure and ground state.", "r²SCAN puts the magnetic metals Cr, Fe and Co too low in energy beside many of their compounds, so one that has been made can seem unstable, most of all where that element is among its competing phases.", "r²SCAN can give a metal moments that are too large, or that the real one lacks, and can choose the wrong order."], "values": {"log_moment_slope_with_log_volume": 1.64, "hydrostatic_bulk_modulus_GPa": 214}, "structure": {"cell": {"a": 10.391}, "sites": [["Cr", "8c", 0.25, 0.25, 0.25], ["Co", "4a", 0, 0, 0], ["Co", "32f", 0.3811, 0.3811, 0.3811], ["Co", "48h", 0, 0.1705, 0.1705], ["B", "24e", 0.2758, 0, 0]], "relaxed_in": "r²SCAN", "starting_structure": "a calculated one from the Materials Project"}, "ground_state": {"method": "r²SCAN", "program": "dft", "energy_above_hull_meV_per_atom": 60, "magnetic_order": "ferrimagnetic"}, "notes_on_the_results": {"notes": ["With 2% less and more volume (steps of 0.02 in ln V), and the shape and atoms relaxed, in the same magnetic order, the pressure changes by +4.43 and −4.15 GPa, which is a bulk modulus of 214 GPa.", "The integral of the spin density's size, which is 1.35 μB per atom, changes by −3.53% when squeezed and by +3.01% when stretched, so d ln m/d ln V is 1.64. The net moment changes by −0.615 and +0.432 μB per formula unit."]}, "run_times": {"this_property": ["r²SCAN relaxation in a fixed cell, 3 runs (29 atoms, 7×7×7 k-mesh, spin-polarised, 3 steps): 45 to 52 s each on 16 vCPUs (AMD EPYC), summing to 2.4 min."]}}